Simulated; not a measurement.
{"formula": "Al(OH)3", "space_group": "P2_12_12_1", "property": "effective masses", "method": {"name": "r²SCAN without spin–orbit coupling or phonons, as the bare bands' conductivity masses, averaged over each edge's carriers at 300 K", "program": "The DFT code and BoltzTraP2 26.3.1", "known_error": "We have no test on bands as narrow as its holes', whose masses depend strongly on the functional, and whose real carriers often hop as small polarons, while in our tests the electrons' masses of 12 semiconductors were 8% off HSE06's."}, "notes": ["A carrier's mass is the harmonic mean over directions.", "The distance to the next band is the least at one k-point, among the states within 0.1 eV of the edge.", "Coordinates of k are in the reciprocal axes of the conventional cell.", "The remaining notes are on the crystal's structure and ground state.", "The gap in r²SCAN is typically 20 to 30% too narrow, by our tests."], "values": {"electron_mass_mₑ": 0.44, "electron_masses_by_direction_mₑ": {"along c": 0.43, "along a": 0.43, "along b": 0.44}, "electron_density_of_states_mass_mₑ": 0.43, "effective_density_of_conduction_states_at_300_K_per_cm3": 7.1e+18, "conduction_bottom_at": "Γ", "distance_to_the_next_conduction_band_eV": 2.71, "hole_mass_mₑ": 8.7, "hole_masses_by_direction_mₑ": {"along a": 4.2, "along b": 17, "along c": 20}, "hole_density_of_states_mass_mₑ": 15, "effective_density_of_valence_states_at_300_K_per_cm3": 1.5e+21, "valence_top_at": "near k = (0, 0.23, 0)", "distance_to_the_next_valence_band_eV": 0.0}, "structure": {"cell": {"a": 5.055, "b": 5.12, "c": 7.238}, "sites": [["Al", "4a", 0.2477, -0.0002, 0.4995], ["O", "4a", 0.07, 0.3163, 0.4373], ["O", "4a", 0.0826, 0.3194, 0.0569], ["O", "4a", 0.1352, 0.0357, 0.75], ["H", "4a", 0.0362, 0.1987, 0.7531], ["H", "4a", 0.0779, 0.3294, 0.3017], ["H", "4a", 0.2112, 0.4556, 0.0222]], "relaxed_in": "r²SCAN", "starting_structure": "a calculated one from the Materials Project"}, "ground_state": {"method": "r²SCAN", "program": "dft", "energy_above_hull_meV_per_atom": 0, "magnetic_order": "none"}, "run_times": {"this_property": ["r²SCAN single point with band energies, 5 runs (28 atoms, 72 k-points): from 11 s (bands at 60 k-points) to 21 s (bands at 320 k-points) on 16 vCPUs, summing to 73 s.", "r²SCAN single point with band energies, 2 runs (28 atoms, 72 k-points): 8 s (bands at 4 k-points) and 9 s (bands at 1 k-point) on 4 vCPUs (AMD EPYC).", "BoltzTraP2, band interpolation and Boltzmann transport (28 atoms, 8 bands, 554 irreducible k-points): 25 s on 4 vCPUs (Intel Xeon).", "Together these used 22 vCPU-minutes."]}}